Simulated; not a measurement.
{"material": "amorphous Sc₀.₉Lu₀.₁O₁.₅ on monolayer WS₂", "family": "amorphous insulators on monolayer channels", "design": {"channel": "WS2", "host": "Sc", "guest": "Lu", "share": 0.1, "nitrogen": 0}, "what": "one periodic stack of amorphous Sc₀.₉Lu₀.₁O₁.₅ and monolayer WS₂, with two interfaces", "formula": "Lu5Sc43W12H8O76S24", "method": "A stack is periodic, with one perfect trigonal prismatic sheet of 12 formula units between the two faces of a film of the insulator. The film was melted and quenched alone by the learned potential PET-MAD, with every mass set to 25 u, and four hydrogens on each face, which extra anions balance (two H₂O in an oxide). Restraints kept it within 21 Å, the anions apart, and each hydrogen on an anion near its face. That potential, with D3's dispersion, laid the sheet on the film and set the stack's height. Then r²SCAN+rVV10 relaxed its atoms for up to about eight steps at Γ, and r²SCAN at one other k-point lined up the sheet and the film's middle by the potentials at their atoms. The insulator's edges are medians over 6 cells of the glass alone, which PET-MAD quenched and r²SCAN relaxed. They are from PBE0 with 1/ε∞ of exact exchange, in one snapshot of PET-MAD's zero-point and 300 K vibrations. The sheet is cut from the 2H crystal, as r²SCAN+rVV10 relaxes that. Its edges are the free sheet's in HSE06, each moved as spin–orbit coupling moves r²SCAN's. The code is our DFT code, but for the crystal, the spin–orbit shifts and the glass's ε∞, which are VASP's.", "check_against_measurements": {"summary": "This method failed its check, against 20 barriers for holes by photoemission on MoS₂ and WS₂ of one or more layers. A change of insulator was 1.31 eV off (root mean square), where 0.5 was allowed and predicting no change gives 1.28. The values were 1.0 eV off, and the worst, one each of TiO₂ and ZnO, 2.5 eV. Three changes of channel on silica were 0.95 eV off, against 0.57. Six conduction edges by internal photoemission were from 0.4 eV too low to 1.4 eV too high. These figures are from before hydrogen was tethered to the anions in the melt. The channel's gap, which the barrier for electrons subtracts, is unchecked, as are the density, the permittivity and the bonds.", "properties": {}}, "caveats": ["The barriers rest on the dipoles of the film's faces, which the potential and the assumed amount of hydrogen set, and the standard errors leave that out. The potential feels no long-range field, and nothing keeps a film unpolarised. So a stack's barriers are for the film's middle, between faces whose own can differ by 2 eV. An insulator that is grown on a sheet may meet it quite differently, and its screening of the sheet's gap isn't included.", "A stack has a gap if r²SCAN gives it over 0.3 eV at its one k-point. The others are averaged in, and the mean is unsound if they are the majority.", "By our own rule, a cell is partly crystallised if its cations' strongest Bragg peak is over half a perfect crystal's. Glassy ones have 0.15 to 0.4 of it, and some lie between.", "The hybrid's gaps of these glasses can miss those of real films by about 2 eV either way. Silica's is 9.9 eV against a measured 8.9 (Afanas'ev and Stesmans, 2000).", "The quick quench leaves defects in some films, such as molecules of water, or silicon with under four anions."], "this_stack": {"electron_barrier_ev": 2.345, "hole_barrier_ev": 1.457, "r2scan_gap_at_one_k_point_ev": 2.407}, "mean_of_all_stacks": {"electron_barrier_ev": 2.48, "hole_barrier_ev": 1.322, "percent_with_a_gap": 93.75}, "partly_crystallised": false, "strongest_bragg_peak_of_the_cations": 0.234, "closest_pair_across_without_hydrogen": {"atoms": "S–O", "angstrom": 2.99}, "hydrogens_on_no_anion": 0, "oxygens_with_two_or_more_hydrogens": 0, "quench_ps": 13.8, "structure_from_learned_potential": {"lattice_angstrom": [[10.97, 0.0, 0.0], [-5.485, 9.5, 0.0], [0.0, 0.0, 23.642]], "sites_fractional": [["W", 0.157, 0.6446, 0.0733], ["S", 0.8236, 0.3102, 0.0077], ["S", 0.8232, 0.3119, 0.1403], ["W", 0.3247, 0.9782, 0.0731], ["S", 0.991, 0.6439, 0.0065], ["S", 0.991, 0.6452, 0.1391], ["W", 0.1578, 0.1443, 0.0742], ["S", 0.8237, 0.812, 0.0068], ["S", 0.8274, 0.8131, 0.1384], ["W", 0.3222, 0.4759, 0.0752], ["S", 0.9916, 0.1453, 0.0081], ["S", 0.9909, 0.1445, 0.1402], ["W", 0.4901, 0.811, 0.0738], ["S", 0.1573, 0.4768, 0.0082], ["S", 0.1561, 0.4792, 0.1406], ["W", 0.491, 0.3118, 0.074], ["S", 0.1588, 0.9797, 0.007], ["S", 0.1579, 0.9762, 0.1389], ["W", 0.6584, 0.6456, 0.0734], ["S", 0.3241, 0.3116, 0.0084], ["S", 0.3242, 0.3101, 0.1407], ["W", 0.8251, 0.9784, 0.0736], ["S", 0.4874, 0.6413, 0.0096], ["S", 0.4906, 0.645, 0.1399], ["W", 0.6578, 0.1454, 0.0743], ["S", 0.3251, 0.8112, 0.0071], ["S", 0.3235, 0.8118, 0.1393], ["W", 0.8247, 0.478, 0.0732], ["S", 0.4921, 0.1463, 0.0078], ["S", 0.49, 0.1444, 0.1401], ["W", 0.9916, 0.8109, 0.0725], ["S", 0.6569, 0.478, 0.0073], ["S", 0.6592, 0.4806, 0.1387], ["W", 0.9896, 0.3111, 0.0744], ["S", 0.6582, 0.9782, 0.0085], ["S", 0.6567, 0.9769, 0.1395], ["O", 0.936, 0.1021, 0.6958], ["O", 0.3981, 0.5063, 0.516], ["O", 0.4659, 0.9135, 0.6675], ["O", 0.0488, 0.7367, 0.4963], ["O", 0.136, 0.0576, 0.2536], ["Sc", 0.1091, 0.4586, 0.2989], ["Sc", 0.6709, 0.2905, 0.4377], ["Sc", 0.6585, 0.8825, 0.2929], ["Sc", 0.1851, 0.2237, 0.2958], ["Sc", 0.6845, 0.6276, 0.6674], ["Sc", 0.0619, 0.8967, 0.4411], ["O", 0.374, 0.0977, 0.7056], ["Sc", 0.7512, 0.8605, 0.5304], ["Lu", 0.9464, 0.9371, 0.6456], ["O", 0.4605, 0.7279, 0.3122], ["O", 0.4367, 0.6513, 0.8], ["Sc", 0.4227, 0.5372, 0.7259], ["O", 0.6523, 0.1062, 0.7461], ["O", 0.6453, 0.5773, 0.3523], ["O", 0.9916, 0.5467, 0.5864], ["O", 0.2674, 0.6072, 0.5935], ["Sc", 0.3691, 0.9799, 0.4491], ["O", 0.8885, 0.0441, 0.5793], ["Sc", 0.7452, 0.7277, 0.4077], ["Sc", 0.631, 0.4126, 0.8115], ["Sc", 0.0991, 0.2792, 0.7337], ["Sc", 0.5713, 0.1355, 0.6756], ["Sc", 0.3408, 0.8085, 0.3414], ["Sc", 0.5395, 0.1022, 0.8189], ["O", 0.7228, 0.1916, 0.6086], ["O", 0.7821, 0.0841, 0.2584], ["O", 0.5964, 0.0916, 0.477], ["O", 0.6957, 0.3145, 0.3549], ["Sc", 0.4489, 0.7923, 0.8661], ["O", 0.1877, 0.8206, 0.6188], ["O", 0.2662, 0.4298, 0.2712], ["Lu", 0.7862, 0.52, 0.3081], ["O", 0.9448, 0.7293, 0.2709], ["O", 0.2368, 0.6644, 0.8724], ["Lu", 0.3453, 0.2816, 0.4251], ["O", 0.5824, 0.8667, 0.5654], ["O", 0.0378, 0.9221, 0.568], ["Sc", 0.9018, 0.9671, 0.7718], ["O", 0.3746, 0.4987, 0.3977], ["O", 0.0466, 0.3026, 0.5468], ["O", 0.0718, 0.4183, 0.7815], ["O", 0.7683, 0.7618, 0.6005], ["O", 0.8916, 0.4357, 0.4466], ["Sc", 0.1075, 0.545, 0.6603], ["O", 0.601, 0.7599, 0.8974], ["O", 0.7077, 0.9046, 0.7982], ["O", 0.3184, 0.9524, 0.2962], ["Sc", 0.8986, 0.6831, 0.5622], ["Sc", 0.457, 0.7445, 0.6277], ["O", 0.9106, 0.37, 0.685], ["Sc", 0.2608, 0.1316, 0.7682], ["O", 0.449, 0.1273, 0.5972], ["O", 0.8704, 0.6247, 0.6631], ["Lu", 0.4095, 0.2775, 0.649], ["O", 0.1266, 0.3638, 0.6525], ["O", 0.7056, 0.4903, 0.5764], ["O", 0.9132, 0.4133, 0.2868], ["Lu", 0.4822, 0.17, 0.3162], ["O", 0.7113, 0.2804, 0.8332], ["O", 0.4352, 0.207, 0.8153], ["O", 0.6831, 0.7302, 0.2544], ["Sc", 0.9656, 0.0977, 0.3954], ["O", 0.6012, 0.545, 0.7524], ["O", 0.9223, 0.7151, 0.3916], ["Sc", 0.6506, 0.6907, 0.8213], ["O", 0.6153, 0.7839, 0.457], ["O", 0.524, 0.9945, 0.8924], ["Sc", 0.1176, 0.913, 0.3048], ["O", 0.1772, 0.5723, 0.4726], ["Sc", 0.047, 0.6318, 0.4202], ["O", 0.3458, 0.8986, 0.5286], ["Sc", 0.8103, 0.2218, 0.3263], ["O", 0.1581, 0.6184, 0.3495], ["O", 0.6196, 0.3405, 0.6795], ["O", 0.105, 0.9352, 0.7238], ["O", 0.7663, 0.685, 0.496], ["O", 0.5556, 0.3773, 0.465], ["O", 0.5716, 0.7368, 0.6904], ["O", 0.4242, 0.8352, 0.4198], ["O", 0.8297, 0.805, 0.7154], ["O", 0.3011, 0.3115, 0.7253], ["O", 0.2326, 0.0629, 0.4831], ["O", 0.8401, 0.5159, 0.7782], ["Sc", 0.5875, 0.5153, 0.5219], ["O", 0.1189, 0.6897, 0.7318], ["Sc", 0.1754, 0.6903, 0.545], ["Sc", 0.9421, 0.7071, 0.7421], ["O", 0.4565, 0.4951, 0.6355], ["O", 0.8887, 0.7941, 0.819], ["Sc", 0.2582, 0.4156, 0.582], ["O", 0.4036, 0.8748, 0.7927], ["O", 0.1027, 0.0386, 0.3677], ["O", 0.6085, 0.3573, 0.2596], ["O", 0.9206, 0.9661, 0.4669], ["Sc", 0.0207, 0.3597, 0.4696], ["O", 0.2003, 0.8545, 0.3997], ["O", 0.121, 0.2434, 0.4497], ["Sc", 0.4527, 0.5322, 0.3194], ["O", 0.2952, 0.6155, 0.7044], ["Sc", 0.9208, 0.2174, 0.6235], ["Sc", 0.0668, 0.1175, 0.5266], ["Sc", 0.5556, 0.0357, 0.5579], ["O", 0.2384, 0.21, 0.5849], ["O", 0.6392, 0.5391, 0.8667], ["Sc", 0.2246, 0.6272, 0.7833], ["Sc", 0.2561, 0.8826, 0.6949], ["O", 0.0247, 0.2545, 0.3302], ["O", 0.5997, 0.0264, 0.3378], ["Sc", 0.2505, 0.0003, 0.5664], ["Sc", 0.7938, 0.4194, 0.6309], ["Sc", 0.641, 0.9684, 0.4161], ["O", 0.7709, 0.9109, 0.3642], ["Sc", 0.8575, 0.3503, 0.7715], ["O", 0.3712, 0.2913, 0.3332], ["O", 0.8319, 0.1717, 0.4145], ["Sc", 0.3936, 0.6369, 0.4537], ["O", 0.4486, 0.1543, 0.404], ["Sc", 0.5611, 0.8822, 0.7427], ["O", 0.0847, 0.1371, 0.7932], ["H", 0.8549, 0.11, 0.2305], ["H", 0.8829, 0.7582, 0.2532], ["H", 0.5914, 0.3662, 0.2203], ["H", 0.6684, 0.7169, 0.2142], ["H", 0.594, 0.036, 0.9217], ["H", 0.9189, 0.7847, 0.8561], ["H", 0.1851, 0.5934, 0.9004], ["H", 0.5857, 0.682, 0.9212]]}, "structure_after_r2scan": {"lattice_angstrom": [[10.97, 0.0, 0.0], [-5.485, 9.5, 0.0], [0.0, 0.0, 23.642]], "sites_fractional": [["W", 0.119, 0.5933, 0.0731], ["S", 0.7848, 0.2581, 0.0061], ["S", 0.7854, 0.2614, 0.1394], ["W", 0.2858, 0.9269, 0.0735], ["S", 0.9537, 0.5932, 0.0056], ["S", 0.9512, 0.5924, 0.1387], ["W", 0.1196, 0.093, 0.0731], ["S", 0.7875, 0.7618, 0.0055], ["S", 0.7873, 0.7597, 0.138], ["W", 0.2845, 0.4251, 0.0734], ["S", 0.9528, 0.0935, 0.0066], ["S", 0.9534, 0.0936, 0.1392], ["W", 0.4518, 0.7596, 0.0735], ["S", 0.1187, 0.4264, 0.0068], ["S", 0.118, 0.4262, 0.1398], ["W", 0.4515, 0.2599, 0.0723], ["S", 0.1207, 0.9275, 0.0062], ["S", 0.1183, 0.9255, 0.1393], ["W", 0.6192, 0.5946, 0.0712], ["S", 0.2848, 0.2597, 0.0063], ["S", 0.2858, 0.2593, 0.1397], ["W", 0.7864, 0.9268, 0.0729], ["S", 0.4485, 0.5916, 0.007], ["S", 0.4526, 0.5923, 0.139], ["W", 0.6188, 0.0935, 0.0736], ["S", 0.2862, 0.7609, 0.0073], ["S", 0.2852, 0.7597, 0.1401], ["W", 0.786, 0.4265, 0.0715], ["S", 0.452, 0.0931, 0.007], ["S", 0.4523, 0.0947, 0.1399], ["W", 0.9534, 0.7598, 0.0719], ["S", 0.6183, 0.4263, 0.0051], ["S", 0.6197, 0.4292, 0.1361], ["W", 0.9515, 0.2598, 0.073], ["S", 0.6191, 0.9265, 0.0077], ["S", 0.619, 0.9259, 0.1398], ["O", 0.9388, 0.1258, 0.6977], ["O", 0.4161, 0.5281, 0.5185], ["O", 0.4703, 0.9287, 0.6599], ["O", 0.0667, 0.7616, 0.4972], ["O", 0.1388, 0.0616, 0.2567], ["Sc", 0.1233, 0.471, 0.302], ["Sc", 0.6858, 0.3013, 0.4368], ["Sc", 0.6661, 0.8818, 0.2964], ["Sc", 0.1961, 0.2319, 0.2983], ["Sc", 0.689, 0.651, 0.6651], ["Sc", 0.0825, 0.9198, 0.4424], ["O", 0.3743, 0.1105, 0.696], ["Sc", 0.7679, 0.8776, 0.5313], ["Lu", 0.9591, 0.9644, 0.6502], ["O", 0.4715, 0.7361, 0.3216], ["O", 0.4457, 0.6667, 0.7953], ["Sc", 0.4183, 0.5508, 0.7218], ["O", 0.6469, 0.0944, 0.7429], ["O", 0.6635, 0.5837, 0.3565], ["O", 0.9889, 0.5627, 0.5852], ["O", 0.2706, 0.6223, 0.5929], ["Sc", 0.3864, 0.9966, 0.4525], ["O", 0.9031, 0.0675, 0.5806], ["Sc", 0.7624, 0.737, 0.4105], ["Sc", 0.6246, 0.4111, 0.7957], ["Sc", 0.1074, 0.2962, 0.736], ["Sc", 0.5785, 0.1464, 0.6759], ["Sc", 0.356, 0.8255, 0.3445], ["Sc", 0.5489, 0.1101, 0.8147], ["O", 0.7361, 0.215, 0.6108], ["O", 0.7946, 0.0795, 0.2591], ["O", 0.6126, 0.1054, 0.478], ["O", 0.709, 0.3211, 0.3532], ["Sc", 0.4872, 0.8139, 0.8622], ["O", 0.1839, 0.8244, 0.6178], ["O", 0.2786, 0.4406, 0.2734], ["Lu", 0.7977, 0.526, 0.3076], ["O", 0.9659, 0.7345, 0.2724], ["O", 0.271, 0.6897, 0.8736], ["Lu", 0.3605, 0.2932, 0.426], ["O", 0.5981, 0.8828, 0.5633], ["O", 0.0575, 0.9496, 0.5726], ["Sc", 0.8872, 0.9878, 0.7757], ["O", 0.389, 0.5056, 0.4], ["O", 0.0602, 0.3239, 0.5486], ["O", 0.0929, 0.4455, 0.7819], ["O", 0.7903, 0.7883, 0.6019], ["O", 0.9068, 0.4514, 0.4445], ["Sc", 0.118, 0.5715, 0.6602], ["O", 0.5964, 0.7373, 0.8991], ["O", 0.6865, 0.9063, 0.805], ["O", 0.3298, 0.9658, 0.2973], ["Sc", 0.9371, 0.7268, 0.5686], ["Sc", 0.4654, 0.7572, 0.6234], ["O", 0.9234, 0.4007, 0.6858], ["Sc", 0.2635, 0.141, 0.7615], ["O", 0.4731, 0.1578, 0.5941], ["O", 0.8775, 0.6487, 0.6631], ["Lu", 0.4442, 0.3131, 0.6454], ["O", 0.138, 0.3894, 0.6559], ["O", 0.6499, 0.4799, 0.5981], ["O", 0.9268, 0.4202, 0.2864], ["Lu", 0.4938, 0.1818, 0.3169], ["O", 0.7205, 0.2944, 0.8217], ["O", 0.4385, 0.2071, 0.8068], ["O", 0.6443, 0.6944, 0.2586], ["Sc", 0.978, 0.1115, 0.3976], ["O", 0.6002, 0.5582, 0.7442], ["O", 0.9471, 0.7431, 0.3913], ["Sc", 0.6538, 0.6897, 0.8161], ["O", 0.6321, 0.7928, 0.4576], ["O", 0.5484, 0.0134, 0.8901], ["Sc", 0.1289, 0.922, 0.3099], ["O", 0.1915, 0.5903, 0.4726], ["Sc", 0.0619, 0.6505, 0.4205], ["O", 0.3607, 0.9175, 0.5326], ["Sc", 0.8226, 0.2267, 0.3247], ["O", 0.1703, 0.6337, 0.3513], ["O", 0.6371, 0.3476, 0.6946], ["O", 0.1131, 0.9491, 0.7186], ["O", 0.7855, 0.6947, 0.5021], ["O", 0.5716, 0.3876, 0.4683], ["O", 0.5833, 0.758, 0.6864], ["O", 0.4377, 0.849, 0.4241], ["O", 0.8334, 0.8314, 0.7191], ["O", 0.3078, 0.3265, 0.724], ["O", 0.2518, 0.0826, 0.4858], ["O", 0.8461, 0.5494, 0.7798], ["Sc", 0.5996, 0.5275, 0.5241], ["O", 0.1206, 0.7046, 0.733], ["Sc", 0.1893, 0.7095, 0.5436], ["Sc", 0.9513, 0.7356, 0.7422], ["O", 0.4489, 0.5214, 0.637], ["O", 0.8905, 0.8186, 0.8203], ["Sc", 0.2688, 0.4348, 0.5842], ["O", 0.4, 0.8858, 0.7903], ["O", 0.1252, 0.0628, 0.3708], ["O", 0.621, 0.3683, 0.2593], ["O", 0.9373, 0.9818, 0.4695], ["Sc", 0.0384, 0.3804, 0.4707], ["O", 0.2196, 0.8743, 0.4008], ["O", 0.1318, 0.2594, 0.4517], ["Sc", 0.4693, 0.5418, 0.3202], ["O", 0.3135, 0.66, 0.7029], ["Sc", 0.9326, 0.2417, 0.6245], ["Sc", 0.0822, 0.1399, 0.5292], ["Sc", 0.5728, 0.0537, 0.5597], ["O", 0.257, 0.2342, 0.586], ["O", 0.6188, 0.5248, 0.8558], ["Sc", 0.2417, 0.6586, 0.785], ["Sc", 0.2647, 0.8932, 0.693], ["O", 0.0364, 0.2646, 0.3317], ["O", 0.6089, 0.0273, 0.3377], ["Sc", 0.2713, 0.0263, 0.5695], ["Sc", 0.7977, 0.4407, 0.6344], ["Sc", 0.6526, 0.9768, 0.4172], ["O", 0.7863, 0.9186, 0.3655], ["Sc", 0.885, 0.3993, 0.771], ["O", 0.3871, 0.3035, 0.3332], ["O", 0.8393, 0.1807, 0.4128], ["Sc", 0.4096, 0.6493, 0.4535], ["O", 0.4654, 0.1673, 0.4048], ["Sc", 0.5495, 0.8821, 0.7388], ["O", 0.0851, 0.1445, 0.7915], ["H", 0.8751, 0.0971, 0.2365], ["H", 0.9452, 0.758, 0.2356], ["H", 0.5876, 0.3872, 0.2247], ["H", 0.6116, 0.6789, 0.22], ["H", 0.6259, 0.0678, 0.9153], ["H", 0.9247, 0.8176, 0.8577], ["H", 0.2273, 0.6089, 0.8981], ["H", 0.5732, 0.6439, 0.9115]]}, "definitions": "The barrier for holes is the channel's valence edge less the insulator's, and that for electrons is the insulator's conduction edge less the channel's. By our own rule, the glass's valence edge passes over one filled level for every 20 anions, which in oxides usually puts it 0.2 to 0.7 eV under the highest, and with nitrogen can put it further. Its conduction edge passes over up to as many empty levels that are spread over fewer than ten atoms.", "run_times": ["r²SCAN and HSE06 on the channel in our DFT code, 2 runs (3 to 12 atoms): 22 to 28 s each on 16 vCPUs (AMD EPYC, Intel Xeon).", "melt, quench and vibrations of the glass with PET-MAD, 6 runs (105 atoms): 1,965 to 2,564 s each on 4 vCPUs (AMD EPYC).", "r²SCAN relaxation of the glass in our DFT code, 6 runs (105 atoms): 115 to 315 s each on 16 vCPUs (AMD EPYC).", "levels of the glass in our DFT code, once with HSE06 and twice with dielectric-dependent PBE0, 6 runs (105 atoms): 266 to 938 s each on 16 vCPUs (AMD EPYC, Intel Xeon).", "melt and quench of the film with PET-MAD, 16 runs (132 atoms): 1,989 to 4,510 s each on 4 vCPUs (AMD EPYC).", "relaxation of the sheet on the film with PET-MAD and D3, 16 runs (168 atoms): 335 to 875 s each on 4 vCPUs (AMD EPYC, Intel Xeon).", "r²SCAN+rVV10 relaxation of the stack in our DFT code, 16 runs (168 atoms): 76 to 1,269 s each on 16 vCPUs (AMD EPYC, Intel Xeon)."]}